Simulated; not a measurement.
{"series": "Loss of an alkene from NiPr2 in Ge(NiPr2)Z3, in the gas", "what_changes": "the ligand Z, which stays", "about": "These values are gathered from the members' own records, and the series may have further members that aren't given here. A pair of members is compared in the methods that have both. The methods disagree on it if two put it in opposite orders, each by more than any stated margin, and it's otherwise too close to tell if one is within that margin. Signs are counted likewise. A percentage is null where the mean size is within the margin. Agreement between methods doesn't show that they're right.", "quantities": [{"quantity": "the reaction's enthalpy at 298 K, in kJ/mol", "methods_and_checks": ["Single points, in Gaussian bases, on PBE0-D3(BJ) structures, with shared vibrational and spin–orbit terms. CCSD(T) is in a triple-zeta basis, with MP2's correction to quadruple zeta. A member may never have been made. The check that follows covers only the members that are marked as within it. On 16 measured enthalpies of reductive elimination (of H2, CH4, SiH4 or a halogen, mostly from groups 13 and 14), ωB97M-V is off by a mean of 11 kJ/mol (3.7%), and passes the marks that were set beforehand."], "members": [{"member": "GeH3(NiPr2) (Z = H)", "ωB97M-V": 62.0, "PBE0-D3(BJ)": 70.0, "r²SCAN-D4": 60.8, "ωB97M(2)": 63.6, "CCSD(T)": 60.4}, {"member": "GeMe3(NiPr2) (Z = Me)", "ωB97M-V": 59.2, "PBE0-D3(BJ)": 66.0, "r²SCAN-D4": 56.5, "ωB97M(2)": 60.2, "CCSD(T)": 57.5}, {"member": "GeCl3(NiPr2) (Z = Cl)", "ωB97M-V": 65.3, "PBE0-D3(BJ)": 72.5, "r²SCAN-D4": 62.7, "ωB97M(2)": 67.1, "CCSD(T)": 63.7}, {"member": "Ge(NiPr2)4 (Z = NiPr2, diisopropylamido)", "ωB97M-V": 17.1, "PBE0-D3(BJ)": 20.5, "r²SCAN-D4": 10.3, "ωB97M(2)": 17.4}], "agreement": {"margin": 4.0, "all methods": {"on_each_member's_sign": {"agree": 4, "disagree": 0}, "on_each_pair's_order": {"agree": 4, "disagree": 0, "too_close_to_tell": 2}}, "PBE0-D3(BJ) against ωB97M-V": {"on_each_member's_sign": {"agree": 4, "disagree": 0}, "on_each_pair's_order": {"agree": 4, "disagree": 0, "too_close_to_tell": 2}, "mean_difference": 6.35, "mean_absolute_difference_as_percent_of_the_mean_size": 12.5, "mean_absolute_difference_in_changes_between_members_as_percent_of_their_mean_size": 9.6}, "r²SCAN-D4 against ωB97M-V": {"on_each_member's_sign": {"agree": 4, "disagree": 0}, "on_each_pair's_order": {"agree": 4, "disagree": 0, "too_close_to_tell": 2}, "mean_difference": -3.33, "mean_absolute_difference_as_percent_of_the_mean_size": 6.5, "mean_absolute_difference_in_changes_between_members_as_percent_of_their_mean_size": 11.5}, "ωB97M(2) against ωB97M-V": {"on_each_member's_sign": {"agree": 4, "disagree": 0}, "on_each_pair's_order": {"agree": 4, "disagree": 0, "too_close_to_tell": 2}, "mean_difference": 1.17, "mean_absolute_difference_as_percent_of_the_mean_size": 2.3, "mean_absolute_difference_in_changes_between_members_as_percent_of_their_mean_size": 3.5}, "CCSD(T) against ωB97M-V": {"on_each_member's_sign": {"agree": 3, "disagree": 0}, "on_each_pair's_order": {"agree": 1, "disagree": 0, "too_close_to_tell": 2}, "mean_difference": -1.63, "mean_absolute_difference_as_percent_of_the_mean_size": 2.6, "mean_absolute_difference_in_changes_between_members_as_percent_of_their_mean_size": 1.6}}}, {"quantity": "the saddle point's enthalpy over the separate reactants at 298 K, in kJ/mol", "methods_and_checks": ["Single points, in Gaussian bases, on PBE0-D3(BJ) structures, with shared vibrational and spin–orbit terms. CCSD(T) is in a triple-zeta basis, with MP2's correction to quadruple zeta. A member may never have been made. The check that follows covers only the members that are marked as within it. A check on 9 measured activation energies (of β-hydride elimination from alkyls of B, Al and Ga, and of the decay of SiH4, Si2H6 and GeH4) missed its marks, as only 5 gave a saddle in PBE0. With ωB97M-V added for such saddles, 9 of the same cases give one, and ωB97M-V is off by a mean of 10 kJ/mol (6.3%), and most on Si2H6, whose saddle lies under its products. Its changes between like molecules are 83% off, and too few are clear for a verdict."], "members": [{"member": "GeH3(NiPr2) (Z = H)", "ωB97M-V": 265.7, "PBE0-D3(BJ)": 258.3, "r²SCAN-D4": 251.4, "ωB97M(2)": 266.6, "CCSD(T)": 265.0}, {"member": "GeMe3(NiPr2) (Z = Me)", "ωB97M-V": 261.8, "PBE0-D3(BJ)": 256.3, "r²SCAN-D4": 252.4, "ωB97M(2)": 264.1, "CCSD(T)": 262.9}, {"member": "GeCl3(NiPr2) (Z = Cl)", "ωB97M-V": 280.2, "PBE0-D3(BJ)": 265.4, "r²SCAN-D4": 242.2, "ωB97M(2)": 279.1, "CCSD(T)": 277.7}, {"member": "Ge(NiPr2)4 (Z = NiPr2, diisopropylamido)", "ωB97M-V": 262.6, "PBE0-D3(BJ)": 257.0, "r²SCAN-D4": 250.5, "ωB97M(2)": 263.1}], "agreement": {"margin": 4.0, "all methods": {"on_each_member's_sign": {"agree": 4, "disagree": 0}, "on_each_pair's_order": {"agree": 0, "disagree": 3, "too_close_to_tell": 3}}, "PBE0-D3(BJ) against ωB97M-V": {"on_each_member's_sign": {"agree": 4, "disagree": 0}, "on_each_pair's_order": {"agree": 3, "disagree": 0, "too_close_to_tell": 3}, "mean_difference": -8.33, "mean_absolute_difference_as_percent_of_the_mean_size": 3.1, "mean_absolute_difference_in_changes_between_members_as_percent_of_their_mean_size": 50.9}, "r²SCAN-D4 against ωB97M-V": {"on_each_member's_sign": {"agree": 4, "disagree": 0}, "on_each_pair's_order": {"agree": 0, "disagree": 3, "too_close_to_tell": 3}, "mean_difference": -18.5, "mean_absolute_difference_as_percent_of_the_mean_size": 6.9, "mean_absolute_difference_in_changes_between_members_as_percent_of_their_mean_size": 150.9}, "ωB97M(2) against ωB97M-V": {"on_each_member's_sign": {"agree": 4, "disagree": 0}, "on_each_pair's_order": {"agree": 3, "disagree": 0, "too_close_to_tell": 3}, "mean_difference": 0.65, "mean_absolute_difference_as_percent_of_the_mean_size": 0.4, "mean_absolute_difference_in_changes_between_members_as_percent_of_their_mean_size": 18.2}, "CCSD(T) against ωB97M-V": {"on_each_member's_sign": {"agree": 3, "disagree": 0}, "on_each_pair's_order": {"agree": 2, "disagree": 0, "too_close_to_tell": 1}, "mean_difference": -0.7, "mean_absolute_difference_as_percent_of_the_mean_size": 0.5, "mean_absolute_difference_in_changes_between_members_as_percent_of_their_mean_size": 19.6}}}]}